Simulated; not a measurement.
{"what": "the Si 2p and O 1s XPS lines at a defect", "defect": "a dangling bond on Si, backed by three Si (a centre of the Pb family)", "place": "0.8 Å into the Si from interface 1, the upper (110) face of Si under SiO₂", "stack": "HfO₂/SiO₂ on Si(110)", "series": ["XPS lines: the dangling bonds of one stack, in a stack of HfO₂/SiO₂ on Si(110)"], "model": "The clean cell has 290 atoms and is 10.9 × 11.5 Å in the plane. It repeats 15 Å of Si, 5 Å of amorphous SiO₂, 10 Å of amorphous HfO₂ and 5 Å of amorphous SiO₂, with no vacuum. The cell is a periodic stack of 15 Å of Si(110), at its own r²SCAN lattice in the plane, and 10 Å of amorphous HfO₂, of about 8.9 g/cm³, with 5 Å of amorphous SiO₂ between them on each side. The channel's two faces have 20 Si–O and 4 Si–H bonds. The film has just enough oxygen to close every shell. The learned potentials NEP89 and PET-MAD melted the film and cooled it over about 160 ps, with restraints that kept the faces' chosen bonds, the layers and a small dipole, and kept it from crystallising. It was chosen from several such quenches for a clean gap and a weak field in the channel, in r²SCAN. r²SCAN made and undid 24 defects in it, to let it settle, and relaxed its atoms and its period. A real interface has many local structures, and this is only one model.", "method": "XPS binding energies by ΔSCF in VASP 6.6.1, with plane waves to 420 eV and PAW potentials, in the screened hybrid HSE06, the meta-GGA r²SCAN and the GGA PBEsol, each self-consistent. A binding energy is the total energy with one core electron taken from one atom, less the ground state's, with the atoms held. The valence electrons relax about the hole. The hole is spherical and has no spin, and the other core electrons are frozen, so there are no multiplets, spin–orbit splittings, satellites or widths. The structures were relaxed beforehand in our DFT code's HSE06. The runs have the one k-point (¼, ¼, ¼). The electron leaves the cell, and the hole's periodic images are removed by this study's own solution of Komsa and Pasquarello's model, with the layers' calculated optical permittivities. That leaves a lone hole at its nearest interface, with the thick layer on each side going on for ever, and with any layer of under 8.5 Å between them as it is. No layer has free carriers. The defect has the lowest form that a search found near its site, from starts that were built by rule or proposed by learned potentials. It's named as it was built, and its bonds show what it became. Only a few of the added and near atoms have a hole. Most near ones were picked for a bond to an added atom or for the largest change of their potential in our DFT code, so they aren't typical. Each charge has the spin that a search for lower electronic states found in our DFT code, and keeps it with the hole. Of the charges that stayed at the defect, those given are up to three that HSE06 has lowest as the Fermi level crosses the gap of Si, with the one at its top, and the neutral one of a bare O vacancy. None under −4 was tried, and those over +4 only for some impurities and added protons. The defect's own images are removed by that model too, with static permittivities, and its cell is lined up with the clean stack at the far atoms. The PAW files are H, Hf_sv_GW, O and Si_GW. VASP's warning from BRMIX comes once, as a charged cell's run starts from neutral atoms' densities, and is harmless there. Where mixing didn't settle, a run went on by direct minimisation, and any error from FEXCP is that first try's.", "known_errors": "Against measurements, this study's HSE06 values (r²SCAN's at metals) were off on average by 0.32 eV (28.4%) in 55 shifts of atoms at interfaces or defects (with the right sign in 50 of the 51 of 0.3 eV or more), 0.33 eV (12.1%) in 16 shifts between layers (with the right sign in 16 of the 16 of 0.3 eV or more) and 0.42 eV (42% of a typical shift of 1 eV) in 38 lines counted from another element's or from a metal's Fermi level. Our marks are 25% with nine right signs in ten for each of the first two groups, and 0.5 eV for the third. By those, the first misses. Without GeO₂'s values, whose miss led us to change Ge's PAW file, the first group was 0.29 eV (26.6%) off, and the first misses. 49 more measured values have no calculated one. A measured peak's assignment to a bonding is itself often inferred, and some were measured on another shell, as Ga's and Ge's 3d. Of the shifts in the first two groups, Si's 36 were 0.20 eV (10.8%) off; O's 12 were 0.50 eV (32.1%) off. As a test of the frozen core, HSE06's shifts between gas molecules were set against all-electron ΔSCF in PySCF: Si 2p was, on average over 5 shifts, 0.26 eV (12%) too large; O 1s was, on average over 15 shifts, 0.02 eV (1%) off. In r²SCAN, a cell of twice the area moved six shifts in three clean stacks by up to 0.04 eV (4% of a shift of 1 eV), and a 4 × 4 mesh of k-points by up to 0.01. A shift between two layers includes this model's interface dipole. Its error can only be judged from the band offsets, which have the functional's own error too. In our DFT code's HSE06 its barrier for holes from Si into amorphous SiO₂, as a mean over its interfaces, is 0.91 eV (20%) under the median of 4 laboratories' measurements. In our DFT code's HSE06 its barrier for holes from amorphous HfO₂ into amorphous SiO₂, as a mean over its interfaces, is 0.26 eV (25%) under the median of 2 laboratories' measurements. Over this study's defects the size checks average 0.02, 0.03 and 0.07 eV at charges 0, ±1 and ±2 (about 9, 3 and 6% of the initial-state changes), though far-reaching forms have none. At ±3 and ±4, where few have one, the correction for the defect's images averages 0.4 eV (25%). No higher charge has one, so those are the least sure. ", "notes": ["An unpaired electron splits the lines of the atoms that it lies on, and the values are of the mean.", "No value is given where it wasn't run, as r²SCAN's hole had drawn electrons into an empty level. That is so in HSE06 for Si92 in charge +1 and Si92 in charge 0.", "No value is given where the hole pulls an empty level under the filled ones, and draws electrons into it, which sudden photoemission need not do. That is so in r²SCAN and PBEsol for Si92 in charge +1 and Si92 in charge 0."], "conventions": "A shift is positive where the binding energy is higher, and counts from a layer's mean line in the clean stack: Si 2p from that of the Si and O 1s from that of the amorphous SiO₂ between interfaces 1 and 2. A mean line is that of the layer's regular inner atoms, with their mean initial state and the mean screening of up to three of them. A shift's initial-state part is that of the core's Kohn–Sham level in the ground state, and its final-state part is the rest, which comes from how the hole is screened. Each binding energy is calculated as a difference from the same line in a gas, and put on an absolute scale by the measured Si 2p at 107.3 eV in SiH₄ (as given in Ozaki, arXiv:1607.05544, 2016) and O 1s at 539.9 eV in H₂O (as given in Huang, J. Chem. Theory Comput., 20, 7990, 2024). A shift uses no measured value. The valence edge of Si is its bulk's, at the layer's middle in the clean stack, in each functional's own bands, and a crystal's includes spin–orbit coupling. Its distance from this cell's last filled level is our DFT code's, with r²SCAN's for PBEsol. A measurement from the Fermi level is higher by that level's height over the edge. An IAO charge is an atom's charge in our DFT code's intrinsic atomic orbitals, in HSE06, without the hole. Atoms keep their numbers in the clean stack. A depth counts from the plane that divides two layers, which an interface's own atoms can lie on either side of. Interface 1 is the upper (110) face of Si under SiO₂. Interface 2 is the first interface of SiO₂ with HfO₂. Interface 3 is the second interface of SiO₂ with HfO₂. Interface 4 is the lower (110) face of Si under SiO₂. Added atoms follow the last. A change is an atom's binding energy with the defect, less its own in the clean stack. Places in Å count from the defect's centre, with z across the layers. A size check is what a cell of twice the area, relaxed again, would add to a line's initial-state part, going by the potential at that atom in our DFT code's HSE06. The values don't include it.", "mean_lines_of_the_clean_stack": [{"line": "Si 2p", "layer": "Si", "inner_atoms": 48, "of_which_a_hole_counts_in_the_mean": 1, "shift_eV": "the zero", "Si 2p binding energy from the valence edge of Si, eV": {"HSE06": 99.12, "r²SCAN": 99.26, "PBEsol": 99.57}, "standard_deviation_of_their_initial_state_shifts_in_PBEsol_eV": 0.06, "slope_of_the_layer's_initial_state_shifts_along_z_in_PBEsol_eV_per_nm": 0.02, "part of the line that is screening by the other layers, in the continuum model, eV": 0.03}, {"line": "Si 2p", "layer": "amorphous SiO₂ between interfaces 1 and 2", "inner_atoms": 9, "of_which_a_hole_counts_in_the_mean": 3, "shift_eV": {"HSE06": 3.37, "r²SCAN": 3.46, "PBEsol": 3.07}, "Si 2p binding energy from the valence edge of Si, eV": {"HSE06": 102.49, "r²SCAN": 102.73, "PBEsol": 102.64}, "standard_deviation_of_their_initial_state_shifts_in_PBEsol_eV": 0.2, "slope_of_the_layer's_initial_state_shifts_along_z_in_PBEsol_eV_per_nm": 0.42, "part of the line that is screening by the other layers, in the continuum model, eV": -0.66}, {"line": "O 1s", "layer": "amorphous SiO₂ between interfaces 1 and 2", "inner_atoms": 19, "of_which_a_hole_counts_in_the_mean": 3, "shift_eV": "the zero", "O 1s binding energy from the valence edge of Si, eV": {"HSE06": 531.88, "r²SCAN": 532.19, "PBEsol": 532.32}, "standard_deviation_of_their_initial_state_shifts_in_PBEsol_eV": 0.23, "slope_of_the_layer's_initial_state_shifts_along_z_in_PBEsol_eV_per_nm": 0.42, "part of the line that is screening by the other layers, in the continuum model, eV": -0.62}, {"line": "O 1s", "layer": "amorphous HfO₂", "inner_atoms": 29, "of_which_a_hole_counts_in_the_mean": 3, "shift_eV": {"HSE06": -1.73, "r²SCAN": -1.76, "PBEsol": -1.64}, "O 1s binding energy from the valence edge of Si, eV": {"HSE06": 530.15, "r²SCAN": 530.42, "PBEsol": 530.68}, "standard_deviation_of_their_initial_state_shifts_in_PBEsol_eV": 0.32, "slope_of_the_layer's_initial_state_shifts_along_z_in_PBEsol_eV_per_nm": -0.18, "part of the line that is screening by the other layers, in the continuum model, eV": 0.01}, {"line": "Si 2p", "layer": "amorphous SiO₂ between interfaces 3 and 4", "inner_atoms": 11, "of_which_a_hole_counts_in_the_mean": 3, "shift_eV": {"HSE06": 3.28, "r²SCAN": 3.4, "PBEsol": 3.05}, "Si 2p binding energy from the valence edge of Si, eV": {"HSE06": 102.41, "r²SCAN": 102.66, "PBEsol": 102.62}, "standard_deviation_of_their_initial_state_shifts_in_PBEsol_eV": 0.23, "slope_of_the_layer's_initial_state_shifts_along_z_in_PBEsol_eV_per_nm": 0.2, "part of the line that is screening by the other layers, in the continuum model, eV": -0.57}, {"line": "O 1s", "layer": "amorphous SiO₂ between interfaces 3 and 4", "inner_atoms": 14, "of_which_a_hole_counts_in_the_mean": 3, "shift_eV": {"HSE06": -0.12, "r²SCAN": -0.11, "PBEsol": -0.07}, "O 1s binding energy from the valence edge of Si, eV": {"HSE06": 531.76, "r²SCAN": 532.08, "PBEsol": 532.25}, "standard_deviation_of_their_initial_state_shifts_in_PBEsol_eV": 0.2, "slope_of_the_layer's_initial_state_shifts_along_z_in_PBEsol_eV_per_nm": 0.2, "part of the line that is screening by the other layers, in the continuum model, eV": -0.55}], "the_same_atoms_in_the_clean_stack": [{"atom": "Si92", "place": "0.7 Å into the Si from interface 1", "bonds_angstrom": {"H104": 1.489, "Si81": 2.33, "Si85": 2.341, "Si90": 2.352}, "iao_charge": 0.01, "Si 2p shift, eV": {"HSE06": -0.02, "r²SCAN": 0.0, "PBEsol": -0.04}, "parts_of_PBEsol's_shift_eV": {"initial_state": -0.35, "final_state": 0.31}}, {"atom": "O102", "place": "0.7 Å into the amorphous SiO₂ from interface 1", "bonds_angstrom": {"Si125": 1.606, "Si90": 1.671}, "bond_angles_degrees": [139], "iao_charge": -0.89, "O 1s shift, eV": {"HSE06": -0.42, "r²SCAN": -0.41, "PBEsol": -0.41}, "parts_of_PBEsol's_shift_eV": {"initial_state": 0.18, "final_state": -0.59}}], "with_the_defect": [{"charge": "+1", "net_spin_moment_mu_B": 0, "Fermi levels at which our DFT code's HSE06 has it lowest of the charges that stayed at the defect, in eV over the valence edge of Si where that layer comes nearest, in a gap of 1.13 eV": [0.0, 0.17], "place": "1.1 Å into the Si from interface 1", "atoms_with_a_hole": [{"atom": "Si92", "which": "0.0 Å from the defect's centre", "place": "1.1 Å into the Si from interface 1", "bonds_angstrom": {"Si85": 2.299, "Si81": 2.299, "Si90": 2.323}, "bond_angles_degrees": [117, 118, 121], "iao_charge": 0.12, "size_check_eV": 0.07}, {"atom": "O102", "which": "3.3 Å from the defect's centre", "place": "0.7 Å into the amorphous SiO₂ from interface 1", "bonds_angstrom": {"Si125": 1.618, "Si90": 1.652}, "bond_angles_degrees": [138], "iao_charge": -0.89, "O 1s shift, eV": {"HSE06": -0.05, "r²SCAN": -0.12, "PBEsol": -0.17}, "parts_of_PBEsol's_shift_eV": {"initial_state": 0.51, "final_state": -0.68}, "change_eV": {"HSE06": 0.37, "r²SCAN": 0.29, "PBEsol": 0.24}, "parts_of_PBEsol's_change_eV": {"initial_state": 0.33, "final_state": -0.09}, "size_check_eV": 0.02}], "near_atoms_angstrom": {"Si92": [0.0, 0.0, 0.0], "Si85": [0.82, -2.0, 0.78], "Si81": [-1.55, 0.07, -1.7], "Si90": [1.27, 1.92, 0.34], "Si77": [2.27, -1.75, -1.33], "O97": [1.5, -1.7, 2.24], "O102": [2.12, 1.87, 1.75], "Si71": [-0.19, 0.11, -3.59], "Si74": [2.56, 2.01, -1.6], "Si83": [-2.77, -1.9, -1.63], "Si95": [-0.14, 3.77, 0.41], "Si80": [-2.91, 1.99, -1.66], "O217": [-0.25, -0.55, 3.9], "O107": [-0.85, 3.39, 1.84], "Si66": [1.1, -1.82, -3.39], "Si75": [3.83, 0.07, -1.45], "Si93": [-0.43, -4.07, 0.67]}, "PBEsol's initial-state changes of the near atoms' lines, with no hole, eV": {"Si92 2p": 1.11, "Si85 2p": 0.5, "Si81 2p": 0.47, "Si90 2p": 0.47, "Si77 2p": 0.45, "O97 1s": 0.33, "O102 1s": 0.33, "Si71 2p": 0.35, "Si74 2p": 0.34, "Si83 2p": 0.26, "Si95 2p": 0.38, "Si80 2p": 0.32, "O217 1s": 0.13, "O107 1s": 0.25, "Si66 2p": 0.27, "Si75 2p": 0.23, "Si93 2p": 0.33}}, {"charge": "0", "net_spin_moment_mu_B": 1, "hirshfeld_spins_in_dft's_HSE06": {"Si92": 0.56}, "Fermi levels at which our DFT code's HSE06 has it lowest of the charges that stayed at the defect, in eV over the valence edge of Si where that layer comes nearest, in a gap of 1.13 eV": [0.17, 0.9], "place": "0.8 Å into the Si from interface 1", "atoms_with_a_hole": [{"atom": "Si92", "which": "0.0 Å from the defect's centre", "place": "0.8 Å into the Si from interface 1", "bonds_angstrom": {"Si81": 2.311, "Si85": 2.327, "Si90": 2.333}, "bond_angles_degrees": [111, 111, 114], "iao_charge": -0.1, "size_check_eV": 0.01}, {"atom": "O102", "which": "3.3 Å from the defect's centre", "place": "0.7 Å into the amorphous SiO₂ from interface 1", "bonds_angstrom": {"Si125": 1.607, "Si90": 1.669}, "bond_angles_degrees": [139], "iao_charge": -0.89, "O 1s shift, eV": {"HSE06": -0.42, "r²SCAN": -0.42, "PBEsol": -0.43}, "parts_of_PBEsol's_shift_eV": {"initial_state": 0.18, "final_state": -0.61}, "change_eV": {"HSE06": 0.0, "r²SCAN": -0.01, "PBEsol": -0.02}, "parts_of_PBEsol's_change_eV": {"initial_state": 0.0, "final_state": -0.02}, "size_check_eV": 0.0}], "near_atoms_angstrom": {"Si92": [0.0, 0.0, 0.0], "Si81": [-1.25, 0.01, -1.94], "Si85": [1.1, -2.01, 0.41], "Si90": [1.48, 1.8, 0.03], "O97": [1.79, -1.77, 1.91], "O102": [2.38, 1.81, 1.44], "Si77": [2.58, -1.91, -1.61], "O217": [0.05, -0.62, 3.6], "Si95": [0.15, 3.7, 0.09], "Si83": [-2.48, -1.96, -1.94], "O107": [-0.58, 3.35, 1.53], "Si80": [-2.63, 1.89, -1.97], "Si71": [0.08, 0.02, -3.84], "Si74": [2.81, 1.89, -1.87], "O108": [-2.97, 2.34, 1.21], "Si254": [1.41, -1.49, 3.44], "Si93": [-0.12, -4.1, 0.36]}, "PBEsol's initial-state changes of the near atoms' lines, with no hole, eV": {"Si92 2p": 0.14, "Si81 2p": 0.02, "Si85 2p": 0.03, "Si90 2p": 0.01, "O97 1s": 0.0, "O102 1s": 0.0, "Si77 2p": 0.03, "O217 1s": 0.0, "Si95 2p": 0.0, "Si83 2p": -0.01, "O107 1s": -0.01, "Si80 2p": 0.0, "Si71 2p": 0.01, "Si74 2p": 0.01, "O108 1s": 0.0, "Si254 2p": -0.01, "Si93 2p": 0.0}}, {"charge": "−1", "net_spin_moment_mu_B": 0, "Fermi levels at which our DFT code's HSE06 has it lowest of the charges that stayed at the defect, in eV over the valence edge of Si where that layer comes nearest, in a gap of 1.13 eV": [0.9, 1.13], "place": "0.4 Å into the Si from interface 1", "atoms_with_a_hole": [{"atom": "Si92", "which": "0.0 Å from the defect's centre", "place": "0.4 Å into the Si from interface 1", "bonds_angstrom": {"Si81": 2.334, "Si85": 2.347, "Si90": 2.36}, "bond_angles_degrees": [99, 100, 103], "iao_charge": -0.34, "Si 2p shift, eV": {"HSE06": -1.48, "r²SCAN": -1.44, "PBEsol": -1.26}, "parts_of_PBEsol's_shift_eV": {"initial_state": -1.3, "final_state": 0.04}, "change_eV": {"HSE06": -1.46, "r²SCAN": -1.44, "PBEsol": -1.21}, "parts_of_PBEsol's_change_eV": {"initial_state": -0.95, "final_state": -0.26}, "size_check_eV": 0.0}, {"atom": "O102", "which": "3.3 Å from the defect's centre", "place": "0.7 Å into the amorphous SiO₂ from interface 1", "bonds_angstrom": {"Si125": 1.596, "Si90": 1.692}, "bond_angles_degrees": [140], "iao_charge": -0.9, "O 1s shift, eV": {"HSE06": -0.9, "r²SCAN": -0.87, "PBEsol": -0.8}, "parts_of_PBEsol's_shift_eV": {"initial_state": -0.19, "final_state": -0.61}, "change_eV": {"HSE06": -0.48, "r²SCAN": -0.46, "PBEsol": -0.39}, "parts_of_PBEsol's_change_eV": {"initial_state": -0.37, "final_state": -0.02}, "size_check_eV": -0.02}], "near_atoms_angstrom": {"Si92": [0.0, 0.0, 0.0], "Si81": [-0.86, -0.03, -2.17], "Si85": [1.33, -1.93, 0.06], "Si90": [1.68, 1.64, -0.28], "O97": [2.09, -1.79, 1.57], "O102": [2.64, 1.74, 1.11], "O217": [0.38, -0.64, 3.31], "O107": [-0.3, 3.38, 1.19], "Si95": [0.47, 3.64, -0.26], "Si83": [-2.14, -1.97, -2.26], "O108": [-2.71, 2.35, 0.91], "Si80": [-2.29, 1.82, -2.29], "Si254": [1.73, -1.52, 3.1], "Si77": [2.87, -1.95, -1.91], "Si93": [0.21, -4.1, 0.03], "Si264": [-1.76, 3.23, 1.85], "O103": [-3.38, -2.08, 1.14]}, "PBEsol's initial-state changes of the near atoms' lines, with no hole, eV": {"Si92 2p": -0.95, "Si81 2p": -0.42, "Si85 2p": -0.46, "Si90 2p": -0.43, "O97 1s": -0.36, "O102 1s": -0.37, "O217 1s": -0.18, "O107 1s": -0.27, "Si95 2p": -0.33, "Si83 2p": -0.29, "O108 1s": -0.23, "Si80 2p": -0.3, "Si254 2p": -0.19, "Si77 2p": -0.33, "Si93 2p": -0.3, "Si264 2p": -0.18, "O103 1s": -0.23}}], "agreement_of_the_functionals_on_the_changes": {"margin": 0.1, "all methods": {"on_each_atom's_sign": {"agree": 3, "disagree": 0, "too_close_to_tell": 1}, "on_each_pair's_order": {"agree": 6, "disagree": 0}}, "r²SCAN against HSE06": {"on_each_atom's_sign": {"agree": 3, "disagree": 0, "too_close_to_tell": 1}, "on_each_pair's_order": {"agree": 6, "disagree": 0}, "mean_difference": -0.0125, "mean_absolute_difference_as_percent_of_the_mean_size": 5.6, "mean_absolute_difference_in_changes_between_atoms_as_percent_of_their_mean_size": 5.5}, "PBEsol against HSE06": {"on_each_atom's_sign": {"agree": 3, "disagree": 0, "too_close_to_tell": 1}, "on_each_pair's_order": {"agree": 6, "disagree": 0}, "mean_difference": 0.0475, "mean_absolute_difference_as_percent_of_the_mean_size": 21.2, "mean_absolute_difference_in_changes_between_atoms_as_percent_of_their_mean_size": 20.9}}, "median minutes for one hole on 32 CPUs, with each functional starting from the last one's orbitals": {"PBEsol": 12.8, "r²SCAN": 10.4, "HSE06": 50.7}, "run_times": ["single points of the ground state in VASP, in PBEsol, then r²SCAN, then HSE06, 4 runs (289 to 290 atoms): 5,242 to 12,148 s each on 32 vCPUs (AMD EPYC, Intel Xeon).", "single points with a core hole in VASP, in PBEsol, then r²SCAN, then HSE06, 22 runs (289 to 290 atoms): 3,507 to 9,476 s each on 32 vCPUs (AMD EPYC, Intel Xeon).", "single points with a core hole in VASP, in PBEsol, then r²SCAN, 2 runs (289 atoms): 1,430 to 3,151 s each on 32 vCPUs (AMD EPYC)."]}